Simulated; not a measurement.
{"formula": "Cs2GeTe3O12", "space_group": "R-3m", "property": "relaxed structure and formation energy", "method": {"name": "r²SCAN", "program": "our DFT code", "known_error": "On oxides and halides in our tests, it missed measured formation enthalpies by 0.07 eV per atom and volumes by 1% on average. Its competing phases and elements may have used any of our builds. Put on one zero, their energies agreed within 0.13 meV per atom in nine of ten, but about one magnetic run in fifty ended in another state."}, "notes": ["A learned potential took the relaxation's first steps, and DFT finished it. No distortion of lower symmetry was looked for, except any that an order of spins or orbitals brings, so the crystal may be unstable against one.", "The values with spin–orbit coupling rest on a further run, with no atom moved. All the others leave it out. In our tests on six compounds, our DFT code and VASP differed by 0.01 eV per atom on average in the coupling's effect on the formation energy.", "The hull is built from a list of measured and predicted phases of these elements, in the same method. Most of those were relaxed by a learned potential and then loosely by DFT, which in a few left the potential's cell as it was.", "A label such as O1 counts that element's sites, in the structure's order.", "Our list of phases has no other structure of this formula, so none was compared.", "The relaxed crystal is itself among the listed phases, one from the Materials Project.", "The gap in r²SCAN is typically 20 to 30% too narrow, by our tests."], "structure": {"cell": {"a": 7.2, "c": 17.03}, "sites": [["Cs", "6c", 0, 0, 0.3713], ["Ge", "3a", 0, 0, 0], ["Te", "9d", 0.5, 0, 0.5], ["O", "18h", 0.1275, 0.8725, 0.9398], ["O", "18h", 0.1301, 0.8699, 0.1938]], "relaxed_in": "r²SCAN", "before_relaxation": {"source": "a calculated one from the Materials Project", "space_group": "R-3m", "cell": {"a": 7.19, "c": 17.024}, "sites": [["Cs", "6c", 0, 0, 0.3718], ["Ge", "3a", 0, 0, 0], ["Te", "9d", 0.5, 0, 0.5], ["O", "18h", 0.1277, 0.8723, 0.9397], ["O", "18h", 0.1299, 0.8701, 0.1936]]}}, "values": {"formation_energy_eV_per_atom": -1.431, "energy_above_hull_meV_per_atom": 0, "cohesive_energy_eV_per_atom": 3.99, "band_gap_eV": 1.34, "gap_is_direct": false, "least_direct_gap_eV": 1.6, "density_g_per_cm3": 5.95, "volume_Å3_per_atom": 14.16, "magnetic_order": "none", "formation_energy_with_spin_orbit_eV_per_atom": -1.419, "band_gap_with_spin_orbit_eV": 1.35, "least_direct_gap_with_spin_orbit_eV": 1.61, "dimensions_of_bonding": 3, "is_polar": false, "nearest_neighbours_Å": {"Te–O": 1.88, "Ge–O": 1.89, "Cs–O": 3.06}, "neighbours": {"Cs": "9 O (3 at 3.06, 3 at 3.07 and 3 at 3.43 Å) [9 more O at 3.65 to 3.67 Å]", "Ge": "6 O at 1.89 Å [GeO₆ octahedron, angles 87 to 93°]", "Te": "6 O (2 at 1.88 and 4 at 1.95 Å) [TeO₆ octahedron, angles 87 to 93°]", "O1": "1 Te at 1.88 Å, 1 Ge at 1.89 Å (Te–O–Ge 138°) and 1 Cs at 3.06 Å", "O2": "2 Te at 1.95 Å (135° apart) and 2 Cs at 3.07 and 3.43 Å"}, "lowest_mixture_of_other_formulas": [{"formula": "CsTe2O6", "space_group": "R-3m", "share_of_atoms": 0.75, "formation_energy_eV_per_atom": -1.29, "structure_is_from": "the Materials Project"}, {"formula": "Cs2Ge4O9", "space_group": "P6_3/m", "share_of_atoms": 0.208, "formation_energy_eV_per_atom": -1.894, "structure_is_by_analogy": true}, {"formula": "O2", "space_group": "C2/m", "share_of_atoms": 0.042, "formation_energy_eV_per_atom": -0.028, "structure_is_from": "the Materials Project"}], "energy_above_that_mixture_meV_per_atom": -68}, "notes_on_the_results": {"notes": ["Through its 6 O, Ge shares corners with 6 Te. Through its 6 O, Te shares corners with 2 Ge and 4 Te (Te–O–Te 135°). That count leaves out Cs.", "The formation energy is relative to bcc Cs, diamond Ge, trigonal Te and O₂ molecules.", "No moments survive from a start with parallel spins.", "The band gap is indirect, from a point near k = (0.29, 0, 1.38) to Γ. The least direct gap lies at Γ. Here k is in the reciprocal axes of the conventional cell."]}, "run_times": {"relaxation_and_ground_state": ["The learned potential PET-MAD, first guess at the structure, which DFT may not use (18 atoms): 11 s on 4 vCPUs (AMD EPYC).", "Our DFT code, r²SCAN single point, 3 runs (18 atoms): from 5 s (3×3×3 k-mesh) to 14 s (175 k-points) on 4 vCPUs, summing to 28 s.", "Our DFT code, r²SCAN relaxation (18 atoms, 50 k-points, 6 steps): 25 s on 4 vCPUs (Intel Xeon Platinum 8488C).", "Our DFT code, r²SCAN single point with band energies, 2 runs (18 atoms, 50 k-points): 7 s (bands at 14 k-points) and 47 s (bands at 33 k-points) on 4 vCPUs.", "Our DFT code, r²SCAN+SOC single point with band energies (18 atoms, 3×3×3 k-mesh, bands at 11 k-points): 14 s on 4 vCPUs (AMD EPYC 9R45).", "Together these used 8.8 vCPU-minutes."]}}